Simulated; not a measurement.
{"formula": "MgAgAu2", "space_group": "I4/mmm", "property": "plasma frequency and Fermi velocity", "method": {"name": "r²SCAN", "program": "The DFT code and BoltzTraP2 26.3.1", "known_error": "In our tests on 28 metals, its plasma frequencies missed the measured ones by 13% in the median and were mostly too high, most of all in the magnets Fe and FeSn, at 1.7 and 2.6 times the measured."}, "notes": ["BoltzTraP2 interpolated the bands from 301 irreducible k-points. The sums over the Fermi surface are at 300 K, without spin–orbit coupling. The plasma frequency is Drude's, unscreened. All electrons are taken to have one mean free path λ, which isn't calculated. Correlations that make electrons heavier are left out."], "structure": {"cell": {"a": 4.181, "c": 7.927}, "sites": [["Mg", "2a", 0, 0, 0], ["Ag", "2b", 0, 0, 0.5], ["Au", "4d", 0, 0.5, 0.25]], "relaxed_in": "r²SCAN", "starting_structure": "a calculated one from the Open Quantum Materials Database"}, "values": {"plasma_frequency_eV": 8.74, "rms_fermi_velocity_1e5_m_per_s": 13.8, "resistivity_times_mean_free_path_1e-16_ohm_m2": 9.01, "lowest_plasma_frequency_eV": 8.41, "highest_plasma_frequency_eV": 8.9, "resistivity_times_mean_free_path_along_best_axis_1e-16_ohm_m2": 8.86, "resistivity_times_mean_free_path_along_worst_axis_1e-16_ohm_m2": 9.34}, "ground_state": {"method": "r²SCAN", "program": "dft", "energy_above_hull_meV_per_atom": 5, "magnetic_order": "none"}, "notes_on_the_results": {"notes": ["The plasma frequency is 8.90 eV in the ab plane and 8.41 along c, with a root mean square of 8.74. On their own k-mesh, these sums have 0.27 states per eV and atom at the Fermi level.", "The resistivity times λ is 8.86 × 10⁻¹⁶ Ω m² in the ab plane and 9.34 along c, with a harmonic mean of 9.01."]}, "run_times": {"this_property": ["r²SCAN single point with band energies, 3 runs (4 atoms, 800 k-points): from 10 s (bands at 105 k-points) to 13 s (bands at 320 k-points) on 4 vCPUs (AMD EPYC), summing to 36 s.", "BoltzTraP2, band interpolation and Boltzmann transport, 2 runs (4 atoms, 3 bands): 6 s (105 irreducible k-points) and 8 s (301 irreducible k-points) on 4 vCPUs (AMD EPYC).", "Together these used 3.3 vCPU-minutes."]}}